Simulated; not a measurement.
{"formula": "Ca2Cu5Al5", "space_group": "Pmmm", "property": "surface energy and work function", "of": {"face": "(0 0 1)", "terminations": ["CaAl, with Cu at 1.53 Å beneath it as cut", "Cu, with 2 Al at 0.84 Å beneath it as cut"]}, "method": {"name": "r²SCAN on a slab", "program": "dft", "known_error": "In our r²SCAN tests, work functions were 0.2 eV too low on average and up to 0.7 (37 faces of 16 crystals), and five elements' mean surface energies within 21% of measurement; compounds' are untested."}, "notes": ["The surface stress is rough: in our test on one face of a metal, it went from 0.8 to 1.9 N/m with the mesh and the thickness.", "The slab's two sides differ, so its energy and stress are their means, and any pair of numbers is in the order of the terminations.", "The slab is bare and stoichiometric. A learned potential (PET-OMat) chose its cut and starting positions, from which r²SCAN relaxed it, with its middle held. A reconstruction may have been missed, and no other thickness was tried."], "structure": {"cell": {"a": 4.078, "b": 5.324, "c": 9.104}, "sites": [["Ca", "1a", 0, 0, 0], ["Ca", "1g", 0, 0.5, 0.5], ["Cu", "1d", 0.5, 0, 0.5], ["Cu", "2q", 0, 0, 0.3389], ["Cu", "2r", 0, 0.5, 0.1679], ["Al", "1f", 0.5, 0.5, 0], ["Al", "4v", 0.5, 0.2498, 0.2603]], "relaxed_in": "r²SCAN", "starting_structure": "a guess, made by putting other elements into another crystal's structure, and relaxing or resizing it with learned potentials", "slab": {"atoms": 24, "thickness_A": 18.2, "surface_cell": {"a": 4.08, "b": 5.32, "gamma": 90.0}}}, "values": {"mean_surface_energy_J_per_m2": 1.21, "work_function_eV": [3.47, 4.41], "mean_tensile_surface_stress_averaged_over_directions_N_per_m": 0.8, "outer_atoms_move_out_from_slab_middle_A": [{"Ca": -0.03, "Al": -0.02}, {"Cu": -0.36}]}, "ground_state": {"method": "r²SCAN", "program": "dft", "energy_above_hull_meV_per_atom": 6, "magnetic_order": "none"}, "notes_on_the_results": {"notes": ["The cut breaks 18.4 Ca–Al (3.40 Å), 13.8 Ca–Cu (3.07 to 3.09 Å), 9.2 Al–Al (2.72 Å), 9.2 Cu–Al (2.55 Å) and 4.6 Cu–Cu (3.06 Å) bonds per nm², for the two new faces together.", "Another cut of this face gives 1.28 J/m², as the mean of its two sides."]}, "run_times": {"this_property": ["The learned potential PET-OMat, first guess at the structure, which DFT may not use (12 atoms): 7 s on 4 vCPUs (AMD EPYC).", "The learned potential PET-OMat, screening and relaxations of candidate slabs, 3 runs (at most 112 atoms): from 40 s (1 face) to 4.8 min (13 faces) on 16 vCPUs (AMD EPYC), summing to 6.2 min.", "r²SCAN relaxation in a fixed cell, 5 runs (cell with vacuum): from 39 s (24 atoms, 63 k-points, 4 steps) to 1.9 min (48 atoms, 20 k-points, 5 steps) on 16 vCPUs (Intel Xeon), summing to 5.5 min.", "r²SCAN single point, 9 runs: from 13 s (12 atoms, 1,092 k-points) to 2.7 min (36 atoms, 84 k-points, cell with vacuum) on 16 vCPUs (Intel Xeon), summing to 9.7 min.", "Together these used 5.7 vCPU-hours.", "These runs were for 5 cuts of its faces together."]}}